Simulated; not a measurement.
{"material": "amorphous Co₇₃B₂₂Zr₅", "nominal_atomic_percent": {"B": 22.0, "Co": 73.0, "Zr": 5.0}, "how_its_cells_were_made": "The learned potential PET-OMat-S 1.0 cooled 4 melts of about 100 atoms (starting temperature 2400 to 2600 K) at 67 to 72 K/ps, with its pressure corrected to DFT's, to 45% of their starting temperature, and then to 300 K in a few ps. VASP, in r²SCAN at one k-point, with collinear spin from a ferromagnetic start, then relaxed each glass's atoms and volume at 0 K. So fast a quench leaves more disorder than a real glass has, and the composition may really crystallise or unmix.", "cell": "Number 3 of 4. One cell's values scatter about the glass's.", "atoms_in_the_cell": {"B": 22, "Co": 72, "Zr": 5}, "structure": {"method": "A learned potential's quench, relaxed in r²SCAN by VASP.", "cubic_cell_side_angstrom": 10.032, "positions_angstrom": {"B": [[7.31, 1.03, 9.52], [9.7, 9.07, 0.12], [6.31, 5.22, 0.15], [0.21, 8.28, 6.83], [8.57, 8.76, 4.03], [5.12, 8.76, 1.95], [5.23, 1.5, 2.11], [6.14, 8.58, 6.58], [2.39, 8.17, 4.69], [3.64, 6.59, 9.96], [4.46, 3.21, 8.68], [0.6, 5.29, 0.79], [1.26, 1.4, 9.4], [7.26, 7.62, 7.58], [2.22, 1.86, 0.8], [9.89, 5.75, 4.7], [3.31, 2.95, 7.27], [7.71, 3.48, 2.12], [8.24, 2.56, 9.44], [2.91, 9.75, 7.49], [8.2, 5.66, 5.42], [0.97, 7.06, 8.24]], "Co": [[9.42, 3.96, 5.64], [9.75, 5.68, 9.04], [3.16, 0.44, 9.41], [6.41, 6.61, 6.06], [5.36, 0.13, 0.42], [3.39, 8.41, 0.86], [6.12, 0.56, 6.06], [5.88, 6.25, 3.72], [1.12, 9.31, 8.44], [3.7, 4.9, 3.22], [2.57, 3.08, 9.13], [6.75, 0.11, 2.3], [9.35, 2.39, 3.96], [7.4, 5.9, 8.52], [3.78, 2.47, 3.43], [1.63, 2.09, 5.17], [3.74, 1.13, 6.12], [7.21, 9.64, 8.03], [3.43, 0.44, 1.92], [4.21, 2.4, 0.65], [7.44, 2.51, 5.44], [3.96, 7.99, 3.36], [5.56, 4.07, 2.16], [8.62, 6.96, 0.63], [1.66, 9.57, 6.0], [0.33, 3.28, 9.82], [8.26, 6.85, 3.87], [4.99, 0.36, 3.92], [0.28, 7.88, 4.78], [4.31, 4.71, 0.15], [3.37, 3.84, 5.4], [7.33, 5.6, 1.96], [2.17, 3.9, 1.46], [1.45, 1.92, 2.72], [6.55, 2.34, 3.38], [6.65, 2.3, 0.86], [7.13, 4.46, 6.62], [9.45, 6.38, 6.73], [6.32, 8.53, 4.44], [2.49, 6.25, 1.73], [8.89, 3.81, 7.93], [0.16, 6.32, 2.57], [5.29, 2.86, 6.69], [4.17, 8.67, 5.77], [4.92, 6.47, 1.66], [1.94, 6.22, 4.18], [7.78, 9.31, 0.33], [3.99, 6.31, 5.19], [6.95, 7.89, 2.18], [1.76, 1.53, 7.5], [7.84, 0.5, 4.28], [8.22, 4.32, 0.28], [5.43, 1.45, 8.61], [2.09, 5.51, 9.39], [1.33, 4.05, 3.89], [2.03, 7.24, 6.52], [5.57, 4.2, 4.77], [0.27, 0.16, 3.86], [4.8, 9.41, 7.97], [1.68, 8.39, 2.66], [7.48, 1.97, 7.62], [9.37, 0.84, 9.07], [8.21, 8.44, 6.01], [2.69, 0.17, 4.06], [9.7, 4.03, 2.18], [1.22, 0.01, 0.92], [7.81, 4.41, 3.91], [9.37, 8.65, 2.16], [3.05, 7.85, 8.54], [6.35, 3.72, 8.87], [9.01, 8.1, 8.48], [0.97, 7.54, 0.3]], "Zr": [[9.43, 0.72, 6.42], [5.89, 7.67, 9.67], [1.42, 4.59, 6.99], [9.04, 1.41, 1.53], [4.52, 5.5, 7.65]]}}, "density": {"method": "The volume that VASP's r²SCAN gave after the learned potential's quench.", "known_error": "Against 31 measured amorphous metals it was 3% high on average, and its root-mean-square error in a change was 9%.", "g_per_cm3": 8.12}}